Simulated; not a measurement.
{"formula": "SrMoF6", "space_group": "R-3", "property": "effective masses", "method": {"name": "r²SCAN+U without spin–orbit coupling or phonons, as the bare bands' conductivity masses, averaged over each edge's carriers at 300 K", "program": "The DFT code and BoltzTraP2 26.3.1"}, "notes": ["A carrier's mass is the harmonic mean over directions.", "The distance to the next band is the least at one k-point, among the states within 0.1 eV of the edge.", "A density-of-states mass is that of one band with both spins which would hold as many carriers.", "The moments are held in their order, which a real crystal may have lost at 300 K. Another order, even of nearly the same energy, can halve or double a heavy mass.", "These masses can depend strongly on the U, and with the same U two codes differed by a quarter in one of our tests. Real carriers in such a crystal may hop as small polarons, which are left out.", "Coordinates of k are in the reciprocal axes of the conventional cell.", "The remaining notes are on the crystal's structure and ground state.", "The gap in r²SCAN+U may be too narrow, but a U on Mo or W can also open a gap in a crystal that is really a metal.", "r²SCAN+U can choose the wrong magnetic order, or give one to a crystal that really has none."], "caution": "Some of these results are doubtful; see the notes after them.", "structure": {"cell": {"a": 5.499, "c": 15.843}, "sites": [["Sr", "3a", 0, 0, 0], ["Mo", "3b", 0, 0, 0.5], ["F", "18f", 0.043, 0.3871, 0.2415]], "relaxed_in": "r²SCAN+U (U = 2.7 eV on Mo)", "starting_structure": "a guess, made by putting other elements into another crystal's structure, and relaxing or resizing it with learned potentials"}, "values": {"electron_mass_mₑ": 33, "electron_masses_by_direction_mₑ": {"in the ab plane": 48, "along c": 20}, "electron_density_of_states_mass_mₑ": 9.4, "effective_density_of_conduction_states_at_300_K_per_cm3": 7.3e+20, "conduction_bottom_at": "Γ", "distance_to_the_next_conduction_band_of_its_spin_eV": 3.33, "distance_to_the_conduction_bottom_of_the_other_spin_eV": 1.14, "hole_mass_mₑ": 18, "hole_masses_by_direction_mₑ": {"in the ab plane": 23, "along c": 13}, "hole_density_of_states_mass_mₑ": 15, "effective_density_of_valence_states_at_300_K_per_cm3": 1.4e+21, "valence_top_at": "zone-boundary point k = (0, 0, 1.5)", "distance_to_the_next_valence_band_of_its_spin_eV": 0.0, "distance_to_the_valence_top_of_the_other_spin_eV": "over 3"}, "ground_state": {"method": "r²SCAN+U", "program": "dft", "energy_above_hull_meV_per_atom": 14, "magnetic_order": "ferromagnetic", "kind_of_order_is_decided_in_this_method": false}, "notes_on_the_results": {"notes": ["Holes, whose edge lies at the zone-boundary point k = (0, 0, 1.5): 23.0 mₑ in the ab plane and 13.2 along c, with a harmonic mean of 18.4. Their density-of-states mass, that of one band with both spins which would hold as many carriers as all their valleys do, is 14.6 mₑ. Two bands of one spin meet at the edge. The other spin's edge lies about 3.06 eV lower.", "The remaining notes are on the crystal's structure and ground state.", "The crystal lies 14 meV per atom above another structure of this formula, one built by analogy with a form of SrCrF₆, in space group P-1.", "The magnetic order is undecided, since the lowest states are too close to rank with confidence.", "The gap depends on the order: in r²SCAN+U and on the same k-points, another state, with opposed spins and no net moment, has a gap that is 0.08 eV wider."], "on_the_method": {"known_error": "We have no test on magnets or on bands as narrow as its electrons' and holes', whose masses depend strongly on the functional and the U, and whose real carriers often hop as small polarons."}}, "run_times": {"this_property": ["r²SCAN+U single point with band energies, 4 runs (8 atoms, 400 k-points, spin-polarised): from 11 s (bands at 74 k-points) to 22 s (bands at 320 k-points) on 16 vCPUs (AMD EPYC), summing to 68 s.", "BoltzTraP2, band interpolation and Boltzmann transport (8 atoms, 3 bands, 218 irreducible k-points): 6 s on 4 vCPUs (AMD EPYC).", "Together these used 19 vCPU-minutes."]}}